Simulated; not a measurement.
{"formula": "YCoFeO5", "space_group": "P2_1/c", "property": "band gap and magnetic moments under pressure", "method": {"name": "r²SCAN+U (U = 2.3 eV on Co and 2.5 eV on Fe), from cells of slightly less and more volume with the shape and atoms relaxed, at 0 K", "program": "dft", "known_error": "In our tests of r²SCAN on nine mostly stiff crystals without moments, the gap's dE/d ln V was on average 1.0 eV from the measured one and its dE/dP 7 meV per GPa, though a soft crystal's error per GPa can be many times that, and those tests say nothing of a magnet's slopes."}, "notes": ["The remaining notes are on the crystal's structure and ground state.", "In our tests on oxides, the gap in r²SCAN with a U missed measured ones by 0.5 eV on average, and was about as often too wide as too narrow.", "r²SCAN+U can choose the wrong magnetic order, or give one to a crystal that really has none.", "With a U, an order of the d orbitals can distort a crystal far more than it really does."], "structure": {"cell": {"a": 5.674, "b": 7.24, "c": 8.473, "beta": 90.16}, "sites": [["Y", "4e", 0.0017, 0.1351, 0.1698], ["Co", "4e", 0.25, 0.501, 0.9998], ["Fe", "4e", 0.4994, 0.1116, 0.8539], ["O", "4e", 0.0054, 0.1583, 0.4438], ["O", "4e", 0.241, 0.1031, 0.7027], ["O", "4e", 0.2434, 0.6036, 0.7985], ["O", "4e", 0.2664, 0.5005, 0.5002], ["O", "4e", 0.4954, 0.6478, 0.0663]], "relaxed_in": "r²SCAN+U (U = 2.3 eV on Co and 2.5 eV on Fe)", "starting_structure": "a guess, made by putting other elements into another crystal's structure, and relaxing or resizing it with learned potentials"}, "values": {"gap_slope_with_pressure_meV_per_GPa": -19.2, "gap_slope_with_log_volume_eV": 3.49, "least_direct_gap_slope_with_log_volume_eV": 3.48, "log_moment_slope_with_log_volume": 0.32, "hydrostatic_bulk_modulus_GPa": 182}, "ground_state": {"method": "r²SCAN+U", "program": "dft", "energy_above_hull_meV_per_atom": 8, "band_gap_eV": 1.02, "magnetic_order": "antiferromagnetic"}, "notes_on_the_results": {"notes": ["With 2% less and more volume (steps of 0.02 in ln V), and the shape and atoms relaxed, in the same magnetic order, the pressure changes by +3.76 and −3.50 GPa, which is a bulk modulus of 182 GPa. Each 1% of volume changes a by 0.24%, b by 0.53% and c by 0.24%, and the angles too.", "The r²SCAN+U gap changes by −72 meV when squeezed and by +68 meV when stretched, so dE/d ln V is 3.49 eV and dE/dP is −19.2 meV per GPa.", "The gap stays direct, so the least direct gap has nearly the same slope.", "The integral of the spin density's size, which is 0.72 μB per atom, changes by −0.63% when squeezed and by +0.65% when stretched, so d ln m/d ln V is 0.32.", "The remaining notes are on the crystal's structure and ground state.", "The crystal's structure is within 0.1 Å of space group Pbam.", "The crystal's relaxation began in space group Pbam with 32 atoms in the primitive cell, and didn't keep that symmetry."]}, "run_times": {"this_property": ["r²SCAN+U relaxation in a fixed cell, 7 runs (64 atoms, 75 k-points, spin-polarised): from 74 s (2 steps) to 7.2 min (6 steps) on 16 vCPUs, summing to 30 min.", "r²SCAN+U single point with band energies, 3 runs (64 atoms, 75 k-points, bands at 23 k-points, spin-polarised): 74 s to 2.1 min each on 16 vCPUs (Intel Xeon), summing to 4.8 min.", "Together these used 9.4 vCPU-hours."]}}